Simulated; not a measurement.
{"formula": "Au7Sn", "space_group": "C2/m", "property": "plasma frequency and Fermi velocity", "method": {"name": "r²SCAN", "program": "The DFT code and BoltzTraP2 26.3.1", "known_error": "In our tests on 28 metals, its plasma frequencies missed the measured ones by 13% in the median and were mostly too high, most of all in the magnets Fe and FeSn, at 1.7 and 2.6 times the measured."}, "notes": ["BoltzTraP2 interpolated the bands from 5826 irreducible k-points. The sums over the Fermi surface are at 300 K, without spin–orbit coupling. The plasma frequency is Drude's, unscreened. All electrons are taken to have one mean free path λ, which isn't calculated. Correlations that make electrons heavier are left out."], "structure": {"cell": {"a": 9.425, "b": 4.186, "c": 8.19, "beta": 115.54}, "sites": [["Au", "2a", 0, 0, 0], ["Au", "4i", 0.2456, 0, 0.3691], ["Au", "4i", 0.2522, 0, 0.8788], ["Au", "4i", 0.4996, 0, 0.2472], ["Sn", "2c", 0, 0, 0.5]], "relaxed_in": "r²SCAN", "starting_structure": "a calculated one from the Alexandria database"}, "values": {"plasma_frequency_eV": 6.94, "rms_fermi_velocity_1e5_m_per_s": 10.8, "resistivity_times_mean_free_path_1e-16_ohm_m2": 11.3, "lowest_plasma_frequency_eV": 6.64, "highest_plasma_frequency_eV": 7.19, "resistivity_times_mean_free_path_along_best_axis_1e-16_ohm_m2": 10.7, "resistivity_times_mean_free_path_along_worst_axis_1e-16_ohm_m2": 12.3}, "ground_state": {"method": "r²SCAN", "program": "dft", "energy_above_hull_meV_per_atom": 40, "magnetic_order": "none"}, "notes_on_the_results": {"notes": ["The plasma frequency is 7.19 eV along b, 6.99 at 11° from c and 6.64 at 11° from the normal to the bc plane, with a root mean square of 6.94. On their own k-mesh, these sums have 0.29 states per eV and atom at the Fermi level.", "The resistivity times λ is 10.7 × 10⁻¹⁶ Ω m² along b, 11.1 at 5° from c and 12.3 at 5° from the normal to the bc plane, with a harmonic mean of 11.3.", "The remaining notes are on the crystal's structure and ground state.", "The crystal's relaxation began in space group P-1 with 8 atoms in the primitive cell, and ended within 0.03 Å of the higher symmetry of space group C2/m."]}, "run_times": {"this_property": ["r²SCAN single point with band energies, 13 runs (8 atoms, 320 k-points): from 16 s (bands at 320 k-points) to 25 s (bands at 991 k-points) on 16 vCPUs (AMD EPYC), summing to 4.6 min.", "BoltzTraP2, band interpolation and Boltzmann transport, 3 runs (8 atoms): from 14 s (5 bands, 265 irreducible k-points) to 20 s (6 bands, 1,982 irreducible k-points) on 4 vCPUs (AMD EPYC), summing to 48 s.", "BoltzTraP2, band interpolation and Boltzmann transport (8 atoms, 6 bands, 5,826 irreducible k-points): 97 s on 32 vCPUs (AMD EPYC).", "Together these used 2.1 vCPU-hours."]}}